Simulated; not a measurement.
{"material": "amorphous SiO₂/largely crystalline HfO₂ with an oxide layer of 75% Be and 25% Sr", "family": "dipole layers between amorphous silica and largely crystalline hafnia", "design": {"dopant": "Be", "codopant": "Sr", "share": 25}, "added_cations_1e14_per_cm2": {"Be": 5.44, "Sr": 1.81}, "method": "Learned potentials made this structure. NEP89 quenched the two films, and PET-MAD relaxed them, and then, with every mass set to 25 u, melted the middle of the stack at 5000 K, held it at 3200 K for 4.5 ps, cooled it to 1400 K in 9 ps and then to 100 K, and relaxed it. r²SCAN at 500 eV (PAW, Γ point, dipole correction) then relaxed it for up to 12 steps, towards 0.12 eV/Å. Atoms tagged 0 stayed where the potentials put them, and those tagged 2 moved as one body. The undoped stacks' and crystalline oxides' values were calculated beforehand in the DFT code, with the same PAW files. A threshold shift is the vacuum step of a blank, which is the same stack with a layer of HfO₂, less this stack's.", "check_against_measurements": "This method missed its check: for six elements, differences between mean shifts were 0.32 V off, where 0.25 was allowed and predicting no change gives 0.44. That supports a large change's direction, and not its size. The other quantities are unchecked. No measured shift was compared for Be. Measured with Sr alone, in other stacks: the most negative of five caps of unknown dose (Kirsch et al., Applied Physics Letters, 2008), whose shifts were 0.25 to 0.6 V in size (Sivasubramani et al., VLSI Symposium 2007).", "limits": "There is no silicon channel, gate metal or fixed charge, and the layer was put at the interface by hand. The potentials have no explicit long-range electrostatics. PET-MAD's energies favour large dipoles more than r²SCAN's do, so it probably exaggerates differences between layers. The slab's free faces can set its gap. The melt's height is fixed by an assumed volume for each oxide, which the added thickness mostly repeats.", "note": "This is one small glass. Its step scatters from glass to glass by 0.6 to 1.2 V, depending on the layer, so only the mean of many is a prediction. A state's shares are as the DFT code divides it among the atoms, and another division would give other shares.", "zero_of_the_shifts": "The blank only adds HfO₂ to HfO₂, which should shift nothing, yet its vacuum step lies 0.26 ± 0.05 V from that of the stack with no layer, for an unknown cause. So the zero of these shifts is unsure by about that much, and those from the blank were mostly more negative than the measured ones.", "threshold_shift_of_all_cells_V": {"mean": -0.321, "standard_error": 0.072, "cells": 128, "mean_from_the_stack_with_no_layer": -0.056}, "r2SCAN": {"vacuum_step_hafnia_less_silica_eV": 0.26, "slab_gap_eV": 3.829, "highest_filled_state_shares": {"O": 0.93, "Si": 0.0, "Hf": 0.01, "Be": 0.05, "Sr": 0.01}, "lowest_empty_state_shares": {"O": 0.66, "Si": 0.34, "Hf": 0.0, "Be": 0.0, "Sr": 0.0}, "threshold_shift_V": -2.05, "largest_force_left_eV_per_angstrom": 0.082, "dopants": {"Be": {"effective_coordination_number": 3.31, "oxygen_bond_angstrom": 1.598, "share_of_its_oxygens_on_Si": 0.42, "share_of_its_oxygens_on_Hf": 0.58}, "Sr": {"effective_coordination_number": 5.89, "oxygen_bond_angstrom": 2.637, "share_of_its_oxygens_on_Si": 0.43, "share_of_its_oxygens_on_Hf": 0.57}}, "Si_O_Si_bridges": 42, "oxygens_on_one_Si": 11, "O_O_bonds": 0}, "structure_from_the_learned_potentials": {"cell_angstrom": [10.5, 10.5, 28.0], "elements": "O O Si O Si O Si O O O O Si O Si O O Si O O O O O O Si O O O O Si O O O Si Si Si O O Si O O Si O Si O O Si Si O O Si O Si Si O Si Si O O O O O O O O O O O Si O O Si Si Hf O O Hf O Hf Hf O O O O O O Hf O Hf O O O O O Hf Hf O Hf Hf O O Hf Hf O O Hf Hf Hf O O Hf O Hf O O O O O O Hf Hf O O O Hf O Hf O O O O O O O O O O O O Hf O O O Hf Hf O Be Be Be O O Be O O Be O Sr Be Sr O O", "tags": "1110001100010010101011111100111101111010010011000101000010111001101101012222221122122222112122221221112112112121112222121212112111211111211211211111111111111111", "positions_angstrom": [[7.572, 2.94, 10.347], [3.322, 5.934, 9.76], [0.404, 6.387, 11.028], [10.055, 2.446, 9.022], [4.059, 4.326, 6.072], [10.076, 6.903, 7.864], [3.315, 6.606, 11.274], [9.026, 0.414, 10.295], [9.13, 8.247, 5.985], [6.52, 6.773, 7.827], [8.006, 0.011, 5.917], [4.654, 9.249, 10.877], [5.602, 4.932, 6.006], [1.937, 6.441, 5.764], [1.066, 7.296, 9.789], [5.473, 0.71, 6.654], [6.011, 5.278, 11.705], [7.048, 4.171, 8.059], [7.149, 6.478, 11.783], [9.766, 10.467, 7.77], [7.995, 9.142, 11.983], [5.667, 8.246, 10.036], [5.006, 9.872, 12.3], [3.966, 1.471, 9.413], [5.226, 2.456, 9.103], [9.748, 7.208, 11.776], [3.003, 5.303, 5.226], [2.064, 6.485, 7.389], [8.632, 0.193, 11.896], [6.378, 3.902, 12.491], [1.418, 4.159, 8.896], [4.543, 5.965, 12.101], [3.913, 1.186, 6.498], [8.205, 7.642, 11.364], [6.43, 3.54, 9.423], [3.393, 8.208, 11.123], [1.815, 6.244, 11.875], [9.46, 9.825, 6.28], [5.79, 4.86, 10.144], [7.665, 1.368, 8.112], [1.809, 9.397, 6.022], [8.155, 7.72, 9.723], [6.841, 5.403, 7.004], [6.835, 9.361, 8.03], [4.325, 8.305, 14.303], [0.269, 3.571, 9.942], [6.793, 7.977, 8.886], [0.389, 10.054, 5.496], [3.007, 0.001, 5.789], [0.704, 0.697, 13.773], [3.948, 2.685, 5.78], [2.623, 5.121, 8.632], [1.074, 7.456, 8.225], [0.328, 6.162, 5.459], [9.141, 1.09, 8.786], [9.542, 6.713, 6.337], [2.775, 3.475, 13.018], [3.537, 4.511, 7.553], [3.15, 2.164, 10.624], [5.812, 4.358, 15.393], [10.197, 5.031, 10.45], [3.166, 1.264, 7.944], [1.465, 8.93, 7.584], [0.817, 2.904, 11.275], [4.332, 10.449, 9.822], [2.218, 7.992, 5.26], [7.62, 1.355, 12.452], [7.226, 5.064, 15.095], [8.254, 5.712, 6.224], [1.886, 0.984, 12.669], [6.946, 0.243, 7.16], [2.222, 2.412, 11.97], [9.864, 8.758, 22.337], [2.86, 2.26, 20.768], [8.109, 4.664, 22.763], [8.112, 0.85, 21.248], [9.858, 2.262, 20.765], [4.611, 0.85, 21.251], [4.563, 5.213, 16.84], [8.182, 1.083, 19.092], [2.86, 7.508, 20.751], [1.112, 9.902, 22.769], [1.085, 8.697, 18.804], [8.115, 9.906, 22.769], [9.862, 4.981, 20.949], [6.362, 8.759, 22.341], [6.36, 10.235, 20.959], [1.113, 6.096, 21.231], [1.141, 3.495, 19.049], [6.09, 4.328, 18.021], [4.608, 9.906, 22.774], [4.795, 9.022, 18.759], [9.867, 7.508, 20.749], [2.862, 3.514, 22.349], [6.361, 3.517, 22.344], [8.11, 2.22, 22.72], [2.779, 2.182, 18.61], [9.86, 3.514, 22.347], [9.863, 10.235, 20.953], [8.088, 5.326, 16.485], [6.075, 8.051, 15.114], [9.952, 4.766, 15.394], [4.613, 2.218, 22.725], [4.064, 0.362, 14.725], [6.234, 7.695, 18.708], [1.112, 0.849, 21.247], [9.91, 2.45, 18.677], [2.872, 6.576, 17.267], [1.112, 7.46, 22.707], [9.832, 7.524, 18.439], [1.112, 4.658, 22.765], [1.518, 5.033, 17.728], [8.376, 3.635, 18.575], [7.17, 9.579, 15.66], [6.362, 4.982, 20.943], [8.114, 7.466, 22.702], [6.357, 2.261, 20.764], [2.864, 4.978, 20.951], [3.091, 8.024, 18.642], [8.112, 6.099, 21.229], [3.322, 3.936, 17.834], [4.613, 4.663, 22.765], [8.066, 6.291, 18.975], [2.861, 8.757, 22.339], [1.123, 0.91, 19.093], [8.164, 10.398, 17.196], [1.107, 2.215, 22.722], [4.599, 6.415, 19.123], [0.934, 5.203, 14.257], [8.365, 4.189, 14.326], [6.364, 7.511, 20.75], [5.684, 7.053, 16.782], [0.91, 6.214, 19.167], [0.355, 2.047, 14.599], [9.839, 9.01, 16.964], [2.092, 1.413, 16.732], [4.615, 7.465, 22.702], [6.85, 1.489, 16.883], [6.517, 2.446, 18.579], [2.862, 10.233, 20.955], [0.048, 6.252, 16.793], [4.645, 1.551, 18.999], [4.612, 6.097, 21.23], [0.964, 10.142, 17.382], [2.735, 9.339, 16.869], [7.286, 2.76, 11.822], [4.312, 9.767, 13.684], [2.359, 4.449, 14.148], [9.93, 0.14, 12.901], [3.2, 4.979, 15.354], [0.674, 2.084, 16.086], [0.288, 3.537, 16.732], [1.33, 10.134, 14.895], [2.862, 0.081, 15.636], [9.92, 1.136, 17.033], [5.92, 1.934, 14.489], [7.676, 4.959, 18.016], [2.108, 7.409, 15.002], [7.039, 6.52, 14.396], [7.906, 8.851, 18.493]]}, "structure_after_r2SCAN": {"cell_angstrom": [10.5, 10.5, 28.0], "elements": "O O Si O Si O Si O O O O Si O Si O O Si O O O O O O Si O O O O Si O O O Si Si Si O O Si O O Si O Si O O Si Si O O Si O Si Si O Si Si O O O O O O O O O O O Si O O Si Si Hf O O Hf O Hf Hf O O O O O O Hf O Hf O O O O O Hf Hf O Hf Hf O O Hf Hf O O Hf Hf Hf O O Hf O Hf O O O O O O Hf Hf O O O Hf O Hf O O O O O O O O O O O O Hf O O O Hf Hf O Be Be Be O O Be O O Be O Sr Be Sr O O", "tags": "1110001100010010101011111100111101111010010011000101000010111001101101012222221122122222112122221221112112112121112222121212112111211111211211211111111111111111", "positions_angstrom": [[7.608, 2.955, 10.343], [3.29, 5.922, 9.761], [0.404, 6.376, 11.033], [10.055, 2.446, 9.022], [4.059, 4.326, 6.072], [10.076, 6.903, 7.864], [3.301, 6.6, 11.268], [8.993, 0.352, 10.235], [9.13, 8.247, 5.985], [6.52, 6.773, 7.827], [8.006, 0.011, 5.917], [4.66, 9.198, 10.848], [5.602, 4.932, 6.006], [1.937, 6.441, 5.764], [1.055, 7.281, 9.789], [5.473, 0.71, 6.654], [5.972, 5.212, 11.643], [7.048, 4.171, 8.059], [7.138, 6.391, 11.644], [9.766, 10.467, 7.77], [7.866, 9.053, 11.872], [5.659, 8.188, 10.016], [5.021, 9.748, 12.297], [4.005, 1.421, 9.38], [5.271, 2.391, 9.076], [9.721, 7.185, 11.752], [3.003, 5.303, 5.226], [2.064, 6.485, 7.389], [8.546, 0.073, 11.798], [6.287, 3.82, 12.396], [1.413, 4.14, 8.883], [4.528, 5.923, 12.058], [3.913, 1.186, 6.498], [8.184, 7.57, 11.29], [6.443, 3.504, 9.409], [3.372, 8.192, 11.059], [1.806, 6.265, 11.906], [9.46, 9.825, 6.28], [5.72, 4.799, 10.086], [7.665, 1.368, 8.112], [1.809, 9.397, 6.022], [8.182, 7.696, 9.658], [6.841, 5.403, 7.004], [6.835, 9.361, 8.03], [4.186, 7.923, 14.083], [0.28, 3.553, 9.946], [6.793, 7.977, 8.886], [0.389, 10.054, 5.496], [3.007, 0.001, 5.789], [0.681, 0.381, 13.544], [3.948, 2.685, 5.78], [2.612, 5.106, 8.628], [1.074, 7.456, 8.225], [0.328, 6.162, 5.459], [9.141, 1.09, 8.786], [9.542, 6.713, 6.337], [2.81, 3.138, 12.993], [3.537, 4.511, 7.553], [3.147, 2.093, 10.551], [5.61, 3.9, 15.159], [10.224, 5.006, 10.471], [3.166, 1.264, 7.944], [1.465, 8.93, 7.584], [0.824, 2.836, 11.25], [4.392, 10.409, 9.795], [2.218, 7.992, 5.26], [7.553, 1.236, 12.342], [7.058, 4.524, 14.798], [8.254, 5.712, 6.224], [1.821, 0.708, 12.404], [6.946, 0.243, 7.16], [2.196, 2.199, 11.879], [9.808, 8.151, 22.03], [2.804, 1.654, 20.461], [8.053, 4.058, 22.457], [8.056, 0.244, 20.942], [9.802, 1.656, 20.458], [4.555, 0.244, 20.945], [4.491, 4.706, 16.737], [8.119, 0.499, 18.774], [2.804, 6.902, 20.445], [1.056, 9.296, 22.462], [0.995, 8.153, 18.538], [8.059, 9.3, 22.463], [9.806, 4.374, 20.642], [6.306, 8.152, 22.034], [6.304, 9.628, 20.652], [1.057, 5.489, 20.925], [1.081, 2.936, 18.748], [6.033, 3.763, 17.759], [4.552, 9.299, 22.467], [4.726, 8.471, 18.514], [9.811, 6.902, 20.442], [2.806, 2.907, 22.043], [6.305, 2.91, 22.038], [8.053, 1.614, 22.414], [2.735, 1.643, 18.353], [9.804, 2.908, 22.04], [9.807, 9.628, 20.646], [7.967, 4.754, 16.17], [5.944, 7.541, 14.853], [9.812, 4.167, 15.111], [4.557, 1.612, 22.418], [3.958, 0.004, 14.626], [6.183, 7.169, 18.425], [1.056, 0.243, 20.94], [9.849, 1.914, 18.391], [2.812, 6.123, 17.001], [1.055, 6.853, 22.4], [9.796, 6.917, 18.129], [1.056, 4.052, 22.458], [1.49, 4.451, 17.381], [8.3, 3.072, 18.296], [7.097, 9.014, 15.362], [6.306, 4.375, 20.637], [8.058, 6.86, 22.396], [6.301, 1.654, 20.458], [2.807, 4.372, 20.644], [3.005, 7.509, 18.397], [8.056, 5.492, 20.923], [3.319, 3.433, 17.779], [4.557, 4.056, 22.459], [8.012, 5.72, 18.662], [2.805, 8.15, 22.033], [1.045, 0.361, 18.817], [8.108, 9.838, 16.89], [1.051, 1.609, 22.415], [4.562, 5.831, 18.793], [0.765, 4.741, 13.984], [8.191, 3.601, 14.045], [6.308, 6.905, 20.444], [5.61, 6.543, 16.511], [0.878, 5.653, 18.844], [0.34, 1.741, 14.365], [9.793, 8.444, 16.656], [1.997, 0.937, 16.48], [4.559, 6.859, 22.396], [6.799, 0.94, 16.576], [6.464, 1.864, 18.289], [2.805, 9.627, 20.649], [-0.049, 5.689, 16.493], [4.595, 0.97, 18.688], [4.556, 5.491, 20.923], [0.865, 9.613, 17.148], [2.633, 8.876, 16.618], [7.297, 2.719, 11.825], [4.226, 9.425, 13.608], [2.154, 3.959, 14.106], [9.859, -0.112, 12.737], [2.797, 4.3, 15.466], [0.575, 1.584, 15.873], [0.134, 3.005, 16.511], [1.266, 9.77, 14.612], [2.736, -0.29, 15.469], [9.854, 0.603, 16.713], [5.789, 1.476, 14.269], [7.603, 4.393, 17.728], [1.892, 6.998, 14.822], [6.882, 5.993, 14.121], [7.84, 8.299, 18.176]]}, "run_times": ["melt and quench of 2 cells with the learned potential PET-MAD, 64 runs (160 atoms): 2,404 to 5,234 s each on 4 vCPUs (AMD EPYC, Intel Xeon).", "r²SCAN relaxation, 128 runs (160 atoms): 104 to 851 s each on 16 vCPUs (AMD EPYC, Intel Xeon).", "HSE06 single point, 4 runs (160 atoms): 372 to 573 s each on 16 vCPUs (AMD EPYC, Intel Xeon)."]}